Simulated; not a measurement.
{"formula": "Mg2HfO4", "space_group": "C2/m", "property": "Seebeck coefficient against doping and temperature", "of": {"carriers": "electrons"}, "method": {"name": "Boltzmann equation at a constant relaxation time, on r²SCAN's bands with spin–orbit coupling", "program": "The DFT code and BoltzTraP2 26.3.1", "known_error": "In our only tests with gaps over 1 eV in r²SCAN, on three oxides and TiCoSb, whose gaps reach 2.2 eV, it fell short of all 14 measured coefficients, typically by a third."}, "notes": ["BoltzTraP2 interpolated the bands from 315 k-points that symmetry leaves distinct, and misses further points near the edges by about 1 meV.", "Each mass is that of one parabolic band with as many electrons and the same conductivity or Seebeck coefficient.", "The values without an axis are for grains of all orientations side by side. In so low a symmetry the axes are the conductivity's principal ones, which are found anew at each doping and temperature.", "While one sign of carrier conducts, the coefficient depends on how the relaxation time changes with energy, and not on its length. The second set of values has scattering in proportion to the density of states, which in doped crystals missed measurements by more, nearly always falling short, and sometimes had the wrong sign.", "The highest power factor is sought among the dopings of 10¹⁷ to 10²¹ per cm³ that give the coefficient the carriers' own sign, and leave the Fermi level within 0.5 eV of the gap.", "Doping only moves the Fermi level in the static crystal's bands, which is crude at 10²¹ per cm³. Phonon drag and polarons are left out, and whether the crystal can be so doped or so heated isn't calculated.", "The remaining notes are on the crystal's structure and ground state.", "The gap in r²SCAN is typically 20 to 30% too narrow, by our tests."], "structure": {"cell": {"a": 10.979, "b": 3.302, "c": 5.133, "beta": 106.39}, "sites": [["Mg", "4i", 0.3538, 0, 0.4777], ["Hf", "2a", 0, 0, 0], ["O", "4i", 0.1628, 0, 0.3217], ["O", "4i", 0.4478, 0, 0.2057]], "relaxed_in": "r²SCAN", "starting_structure": "a calculated one from the Alexandria database"}, "values": {"net_doping_per_cm3": [1e+18, 1e+19, 1e+20, 1e+21], "seebeck_coefficient_microvolt_per_K": {"300 K": [-424, -232, -81, -24], "600 K": [-518, -322, -145, -49], "900 K": [-576, -379, -194, -73]}, "seebeck_coefficient_with_scattering_by_density_of_states_microvolt_per_K": {"300 K": [-371, -184, -48, 6], "600 K": [-461, -266, -94, 5], "900 K": [-512, -316, -132, -4]}, "seebeck_coefficient_by_axis_microvolt_per_K": {"best conducting": {"300 K": [-426, -234, -84, -30], "600 K": [-523, -327, -151, -62], "900 K": [-586, -389, -205, -91]}, "second": {"300 K": [-423, -231, -80, -16], "600 K": [-515, -319, -141, -30], "900 K": [-569, -372, -184, -44]}, "third": {"300 K": [-420, -228, -76, -12], "600 K": [-510, -314, -135, -24], "900 K": [-562, -364, -177, -37]}}, "conductivity_over_relaxation_time_1e18_per_ohm_m_s": {"300 K": [0.049, 0.49, 4.5, 30], "600 K": [0.046, 0.45, 4.3, 29], "900 K": [0.042, 0.42, 4.0, 28]}, "conductivity_over_relaxation_time_by_axis_1e18_per_ohm_m_s": {"best conducting": {"300 K": [0.071, 0.7, 6.7, 54], "600 K": [0.068, 0.68, 6.5, 54], "900 K": [0.065, 0.64, 6.3, 53]}, "second": {"300 K": [0.046, 0.46, 4.2, 24], "600 K": [0.042, 0.42, 3.9, 22], "900 K": [0.038, 0.38, 3.5, 20]}, "third": {"300 K": [0.03, 0.3, 2.6, 13], "600 K": [0.027, 0.27, 2.4, 12], "900 K": [0.024, 0.23, 2.1, 11]}}, "fermi_level_above_the_conduction_band_bottom_eV": {"300 K": [-0.06, 0.0, 0.12, 0.46], "600 K": [-0.18, -0.06, 0.1, 0.45], "900 K": [-0.33, -0.14, 0.06, 0.43]}, "conductivity_mass_in_electron_masses": {"300 K": [0.57, 0.58, 0.62, 0.94], "600 K": [0.62, 0.62, 0.66, 0.96], "900 K": [0.67, 0.67, 0.71, 1.0]}, "seebeck_mass_in_electron_masses": {"300 K": [0.58, 0.59, 0.61, 0.79], "600 K": [0.6, 0.61, 0.63, 0.82], "900 K": [0.63, 0.64, 0.66, 0.83]}, "highest_power_factor_over_relaxation_time_1e10_W_per_m_K2_s": {"300 K": 3.3, "600 K": 9.0, "900 K": 16}, "doping_at_that_power_factor_per_cm3": {"300 K": 4e+19, "600 K": 1e+20, "900 K": 3e+20}, "seebeck_coefficient_at_that_power_factor_microvolt_per_K": {"300 K": -129, "600 K": -135, "900 K": -131}, "gap_of_these_bands_eV": 4.42}, "ground_state": {"method": "r²SCAN", "program": "dft", "energy_above_hull_meV_per_atom": 90, "magnetic_order": "none"}, "notes_on_the_results": {"notes": ["The bands have a gap of 4.42 eV, against a gap of 4.42 eV without spin–orbit coupling.", "Within 0.3 eV of their bottom, the conduction bands have minima at Γ (one valley)."]}, "run_times": {"this_property": ["r²SCAN+SOC single point with band energies, 3 runs (7 atoms, 120 k-points): from 9 s (bands at 74 k-points) to 11 s (bands at 121 k-points) on 16 vCPUs (AMD EPYC), summing to 30 s.", "BoltzTraP2, band interpolation and Boltzmann transport (7 atoms, 6 bands, 315 irreducible k-points): 8 s on 4 vCPUs (AMD EPYC).", "BoltzTraP2, band interpolation and search for valleys (7 atoms, 6 bands, 315 irreducible k-points): 6 s on 4 vCPUs (AMD EPYC).", "Together these used 8.9 vCPU-minutes."]}}